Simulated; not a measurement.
{"formula": "YRh2Al", "space_group": "Fm-3m", "property": "Bader charges", "method": {"name": "r²SCAN, with Bader's analysis of the density", "program": "our DFT code", "known_error": "In our tests on over 100 crystals, our DFT code's and VASP's mean charges of an element differed by 0.01 e in the median, and by about 0.3 e at most, in perchlorates, where our DFT code's match a calculation with all the electrons."}, "notes": ["A Bader charge is not an oxidation state: in a salt it's usually smaller, and in an alloy it also counts how the atoms share the space.", "Our own script averages the atoms' charges, and gives any maximum of the density on a bond between two like atoms of a non-metal or metalloid to those atoms.", "Electrons between the atoms, as in an electride, count as an atom's unless the density has a maximum there."], "structure": {"cell": {"a": 6.418}, "sites": [["Y", "4a", 0, 0, 0], ["Rh", "8c", 0.25, 0.25, 0.25], ["Al", "4b", 0.5, 0.5, 0.5]], "relaxed_in": "r²SCAN", "starting_structure": "a calculated one from the Open Quantum Materials Database"}, "values": {"mean_charges_e": {"Y": 1.62, "Rh": -1.43, "Al": 1.24}, "mean_basin_volumes_Å3": {"Y": 12.6, "Rh": 21.8, "Al": 9.8}}, "ground_state": {"method": "r²SCAN", "program": "our DFT code", "energy_above_hull_meV_per_atom": 97, "magnetic_order": "none"}, "run_times": {"this_property": ["Our DFT code, r²SCAN single point with Bader charges (4 atoms, 15×15×15 k-mesh): 11 s on 4 vCPUs (Intel Xeon)."]}}